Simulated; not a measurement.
{"formula": "YbIrGe", "space_group": "Pnma", "property": "plasma frequency and Fermi velocity", "method": {"name": "r²SCAN", "program": "The DFT code and BoltzTraP2 26.3.1", "known_error": "In our tests on 28 metals, its plasma frequencies missed the measured ones by 13% in the median and were mostly too high, most of all in the magnets Fe and FeSn, at 1.7 and 2.6 times the measured."}, "notes": ["BoltzTraP2 interpolated the bands from 14322 irreducible k-points. The sums over the Fermi surface are at 300 K, without spin–orbit coupling. The plasma frequency is Drude's, unscreened. All electrons are taken to have one mean free path λ, which isn't calculated. Correlations that make electrons heavier are left out.", "These are the figures of the magnetic order that is given, and can change much with that order.", "The remaining notes are on the crystal's structure and ground state.", "r²SCAN binds trivalent Yb too weakly, by about 0.6 eV for each Yb atom beyond its usual error, and divalent YbCl₂ by 0.4, in our tests against measurement. It also puts Yb's filled 4f levels too high, which narrows the gap of a compound of divalent Yb or closes it."], "caution": "The crystal's structure or ground state is in some doubt; see the notes after the results.", "structure": {"cell": {"a": 6.958, "b": 4.288, "c": 7.381}, "sites": [["Yb", "4c", 0.0028, 0.25, 0.1857], ["Ir", "4c", 0.158, 0.25, 0.5643], ["Ge", "4c", 0.2973, 0.25, 0.8881]], "relaxed_in": "r²SCAN", "starting_structure": "a measured one from the Crystallography Open Database"}, "values": {"plasma_frequency_eV": 1.76, "rms_fermi_velocity_1e5_m_per_s": 1.05, "resistivity_times_mean_free_path_1e-16_ohm_m2": 23.5, "lowest_plasma_frequency_eV": 1.3, "highest_plasma_frequency_eV": 2.38, "resistivity_times_mean_free_path_along_best_axis_1e-16_ohm_m2": 13.7, "resistivity_times_mean_free_path_along_worst_axis_1e-16_ohm_m2": 38.1}, "ground_state": {"method": "r²SCAN", "program": "dft", "energy_above_hull_meV_per_atom": 0, "magnetic_order": "antiferromagnetic", "kind_of_order_is_decided_in_this_method": false}, "notes_on_the_results": {"notes": ["The plasma frequency is 2.38 eV along b, 1.40 along c and 1.30 along a, with a root mean square of 1.76. On their own k-mesh, these sums have 1.99 states per eV and atom at the Fermi level.", "The resistivity times λ is 13.7 × 10⁻¹⁶ Ω m² along b, 34.6 along c and 38.1 along a, with a harmonic mean of 23.5.", "The remaining notes are on the crystal's structure and ground state.", "The magnetic order is undecided, since the lowest states are too close to rank with confidence. DFT often gives a metal weak moments that the real one lacks, so this one's may not be real.", "Spin–orbit coupling takes the ground state's density of states at the Fermi level from 1.57 to 2.09 per eV per atom. So large a change may come from a sharp peak, and is then unreliable.", "Spin–orbit coupling takes the ground state's largest spin moment from 0.38 to 0.26 μB."]}, "run_times": {"this_property": ["r²SCAN single point with band energies, 65 runs (12 atoms, 400 k-points, spin-polarised): from 40 s (bands at 95 k-points) to 77 s (bands at 387 k-points) on 16 vCPUs (AMD EPYC), summing to 66 min.", "BoltzTraP2, band interpolation and Boltzmann transport, 4 runs (12 atoms): from 5 s (26 bands, 95 irreducible k-points) to 21 s (28 bands, 1,928 irreducible k-points) on 4 vCPUs (AMD EPYC), summing to 40 s.", "BoltzTraP2, band interpolation and Boltzmann transport, 2 runs (12 atoms, 28 bands): 75 s (5,145 irreducible k-points) and 11 min (14,322 irreducible k-points) on 32 vCPUs (Intel Xeon).", "Together these used 24 vCPU-hours."]}}